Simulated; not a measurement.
{"title": "Selective deposition: a molecule's loss from a full layer of EtOH [ethanol] on amorphous SiO₂ with 4.1 OH per nm², by heat", "notation": "A star marks what is bound to the surface. Where an atom or a bond is called the face's, it may be the layer's.", "scope": "Only a few sorts of loss were searched, and “the by-product” is whatever leaves the layer. The molecule's going back as it came isn't among them. A step that takes a proton of the face's was tried only for a molecule with one nearby. No other isomer of what leaves was searched.", "series": [{"series": "Selective deposition: a molecule's loss from a layer of EtOH [ethanol] on each surface, by heat", "what_changes": "the surface"}, {"series": "Selective deposition: a molecule's loss from a layer of each inhibitor on amorphous SiO₂ with 4.1 OH per nm², by heat", "what_changes": "the inhibitor"}], "method": {"slab": "The slab was cut from a glass that the learned potential PET-MAD-S 1.6 quenched from the melt, and that r²SCAN+rVV10 relaxed to zero stress. Its lower part is held, and the cut bonds there are capped with H or OH. That potential chose which silanols to condense, and annealed the top, and r²SCAN+rVV10 then chose among several forms. It carries a layer of C₂H₅O from EtOH, held by O–Si bonds, in place of some of the face's OH (EtOH + OH* → C₂H₅O* + H₂O), with 5 in the cell, or 3.4 per nm². Learned potentials proposed that packing, and it's full by our own criterion. For each sort of loss up to three molecules were tried, from the half that the potential finds better held (or the nearest pairs, for a disulfide), and the easiest is given. A weaker one may go sooner, and the last ones later. For this record DFT relaxed all but the 34 held atoms of the slab's 131 (Si₂₉C₁₀H₃₂O₆₀), in a periodic cell of 12.05 by 12.04 Å at 91° (1.45 nm²) that is 27.5 Å high.", "dft": "Plane-wave PAW DFT, with a cutoff of 540 eV (around which the plane waves fade out), the Γ point alone, Gaussian smearing of 0.01 eV and a dipole correction. Each gas is one molecule in a box, at the same cutoff. Structures were converged on r²SCAN+rVV10's own forces, to 0.03 eV/Å unless a doubt says otherwise, by our optimiser, in which a learned potential only chooses the next point. Each energy is then a single point with a search for lower electronic states, magnetic ones included. The values in HSE06-D3(BJ), optB88-vdW, rev-vdW-DF2 and ωB97M-V are such single points on r²SCAN+rVV10's structures, and not those methods' own minima or saddles.", "search_for_reactions": "The sorts of reaction were chosen by rule, from the molecule's groups and the face's sites. Each was searched with the potential PET-MAD (PET-MAD-S 1.6, learned from r²SCAN without spin), with D3(BJ) added, from many conformers at a few sites of each kind, by climbing from half-made bonds and by driving them. DFT followed the likeliest paths of the likeliest sorts, going by their tops and by how firmly their products are held. A product is its own path's, and a lower one may lie at another site. A saddle has a negative curvature in DFT, and was followed down on both sides. No barrier was searched for between the layer and a path's own start. A lower path, or another reaction altogether, may exist.", "warnings": "The optimiser's points go through the program's interface for dynamics, which can warn of a trajectory's energy whenever the search jumps to an unrelated structure. A real change of electronic state at a given structure shows against its single point, and is then listed as a doubt.", "states": "All of these are r²SCAN+rVV10's, unless a key names another method. An atom's number is its place in the cell, and a bonded neighbour is any atom within about 1.3 times the sum of the covalent radii, which at a saddle can be a mere contact. Energies count from the surface before the step, with any arriving gas far away. An imaginary wavenumber is from DFT's curvature along a direction that the optimiser's model gave, so its size is a lower limit. A slab's gap and edges are those of the whole thin slab at its k-points, surface states and underside included, so they aren't the material's own. Where a molecule has no bound empty level, its LUMO is a state of its box. The dipole is the whole cell's, and is positive where its positive end is on top. Lists of vibrations hold the other atoms still, and so can give a smaller imaginary one. Positions are those of the molecule and the atoms that hold it, with the vacuum along +z."}, "known_errors": ["This method's transition states missed our check against measurements: r²SCAN+rVV10 put 18 of 19, mostly of small molecules on silicon and metals, lower against the gas than experiments do, and was off by 0.38 eV on average (76% of their mean size, or 3.7 decades in a rate at 250 °C), and rev-vdW-DF2 by 0.30 eV (59%). A second check judged r²SCAN+rVV10's mean errors by pass marks that we fixed beforehand. Its measurements are mostly of small molecules, and its desorptions mostly of weakly bound ones, near 200 K. The 55 free-energy barriers to desorption from metals were 22% off, mostly too high, which passes, but is no better than guessing one value for all (rev-vdW-DF2 was 30% off, mostly too low, and misses). Without Au and Ag r²SCAN+rVV10's error is 32%, which would miss. The 31 on bare oxides and graphite were 18% off, which passes (rev-vdW-DF2 was 29% off, and misses). The 20 prefactors of desorption were 1.5 decades off, mostly too high, which only just passes, but is no better than guessing one value for all. The 16 free-energy barriers to a first reaction on metals were 26% off, mostly too low, which misses (rev-vdW-DF2 was 26% off, mostly too low, and misses). The 14 free-energy barriers to a layer's decomposition on metals were 51% off, mostly too high, which misses, and is no better than guessing one value for all (rev-vdW-DF2 was 50% off, and misses). The worst was four times too high, in a perfect layer that left its fragments no free site, and 3 more layers gave no value. The 10 chances that a precursor reacts at a collision were 4.2 decades off, too high in 8, which misses, and is no better than guessing one value for all (rev-vdW-DF2 was 4.0 decades off, too high in 8, and misses). About half of those references are our estimates from the dose that saturates a face, whereas the calculation is for its best site. The 12 chances that H₂ or CH₄ reacts at a collision with a metal were 1.6 decades off, too high in 12, which passes (rev-vdW-DF2 was 1.0 decades off, too high in 10, and passes). The 43 full layers' densities were 27% off, which misses. On metals the outcome was right for 42 of 43 molecules that react on heating, and 18 of 27 that leave whole, which misses. Another 5 of its slowest cases hadn't ended. No rate was checked for a precursor of Mo, Ru or Hf, on a native oxide, or for any precursor on a layer.", "Outside the rates, energies are electronic ones, extrapolated to no smearing, with no zero-point, thermal or entropy terms and no spin–orbit coupling. They hold for this slab and coverage, and the slab's size wasn't varied for this case.", "The layer is one small, perfect patch, and its neighbours' rearranging adds noise to every energy. A molecule beside a gap, a step or an earlier loss may go much sooner. One that has made further bonds to the face or to its neighbours, which this layer leaves out, may go much later.", "These are calculated steps on ideal slabs, and no forecast of whether or where a film grows, even where the methods agree. A rule that we built on such steps called 22 of 50 published cases of selective deposition rightly (44%), where always saying “no selectivity” gets 25.", "The SiO₂ slab isn't in its lowest form. The values here count from the slab as it was prepared, unless they say otherwise."], "doubts": ["This is one patch of 1.5 nm² of one glass, whose sites differ from each other and from other patches'. It has strained small rings, and hollows about 5 Å deep."], "reactions": [{"sort": "leaving with a proton of the face's", "equation": "C₂H₅O* + H* → EtOH", "reacting_bonds": {"where_the_path's_search_began": "with the proton of an OH bonded to one Si, for the second molecule that was tried", "bonds_to_form": ["H91–O94", "O90–Si79"], "bonds_to_break": ["O90–H91", "O94–Si79"]}, "outcome": "One saddle was found on the path. After that the atoms had to be dragged into the product's bonding, and fell out of it when they were let go, so the path's end is no minimum. The path's end lies 0.39 eV above the saddle, so the whole step needs more than its barrier.", "doubts": ["Some of these results are doubtful; see the notes after them."], "values": [{"quantity": "energy of the highest saddle, from the surface before it", "eV": {"r²SCAN+rVV10": 1.63, "HSE06-D3(BJ)": 1.62, "optB88-vdW": 1.58, "rev-vdW-DF2": 1.51, "ωB97M-V": 1.69}, "agreement": "The slab's 5 methods with dispersion agree on the sign, and span 0.18 eV, or 11% of r²SCAN+rVV10's value."}, {"quantity": "reaction energy with the by-product in the gas, from the surface before it", "eV": {"r²SCAN+rVV10": 2.22, "HSE06-D3(BJ)": 2.13, "optB88-vdW": 2.22, "rev-vdW-DF2": 2.04, "ωB97M-V": 2.23}, "agreement": "The slab's 5 methods with dispersion agree on the sign, and span 0.19 eV, or 9% of r²SCAN+rVV10's value."}], "notes": ["Where two minima follow each other on the path, the saddle between them wasn't located. They can differ in conformation or in bonding."], "states": [{"state": "the path's start", "is": "a minimum", "energy_eV": 0.0, "lengths_Å": {"H91–O94": 2.02, "O90–Si79": 3.07, "O90–H91": 0.97, "O94–Si79": 1.63}}, {"state": "the saddle", "is": "a saddle", "energy_eV": 1.63, "lengths_Å": {"H91–O94": 1.05, "O90–Si79": 2.05, "O90–H91": 1.46, "O94–Si79": 1.78}, "angles_deg": {"O90–H91–O94": 127, "Si79–O94–H91": 91, "H91–O90–Si79": 70, "O94–Si79–O90": 72}, "imaginary_wavenumber_per_cm": 336, "bonded_neighbours_Å": {"Si79": "O70 1.63, O68 1.64, O80 1.69, O94 1.78, O90 2.05, Si72 2.52", "O90": "Si72 1.61, Si79 2.05", "H91": "O94 1.05", "O94": "H91 1.05, C93 1.46, Si79 1.78"}, "bader_charges_e": {"Si79": 3.32, "O90": -1.59, "H91": 0.67, "O94": -1.33}, "gap_eV": {"r²SCAN+rVV10": 5.61, "HSE06-D3(BJ)": 6.65}, "dipole_e_Å": 0.27}, {"state": "intermediate 1", "is": "a minimum", "energy_eV": 1.47, "lengths_Å": {"H91–O94": 0.97, "O90–Si79": 1.75, "O90–H91": 2.01, "O94–Si79": 1.91}}, {"state": "the path's end", "is": "no minimum, but the point to which the atoms were dragged", "energy_eV": 2.02, "lengths_Å": {"H91–O94": 0.96, "O90–Si79": 1.66, "O90–H91": 3.27, "O94–Si79": 3.76}, "other_bonds_since_the_reactants": "Si72–Si79 formed"}, {"state": "the surface after the step", "is": "a minimum", "lengths_Å": {"O90–Si79": 1.66}, "bonded_neighbours_Å": {"Si79": "O68 1.63, O80 1.64, O70 1.65, O90 1.66, Si72 2.34", "O90": "Si79 1.66, Si72 1.67"}, "bader_charges_e": {"Si79": 3.31, "O90": -1.65}, "gap_eV": {"r²SCAN+rVV10": 5.64, "HSE06-D3(BJ)": 6.69}, "band_edges_from_the_vacuum_eV": {"r²SCAN+rVV10": {"highest_filled": -6.99, "lowest_empty": -1.35}, "HSE06-D3(BJ)": {"highest_filled": -7.82, "lowest_empty": -1.13}}, "dipole_e_Å": -0.02, "other_bonds_since_the_reactants": "Si72–Si79 formed"}, {"state": "the leaving gas", "is": "a molecule of C₂H₆O", "lengths_Å": {"H91–O94": 0.96}, "bonded_neighbours_Å": {"H91": "O94 0.96", "O94": "H91 0.96, C93 1.43"}, "bader_charges_e": {"H91": 0.56, "O94": -1.11}, "homo_lumo_gap_eV": {"r²SCAN+rVV10": 6.34, "HSE06-D3(BJ)": 6.96}}], "vibrations_at_its_top": {"method": "r²SCAN+rVV10, harmonic, with imaginary wavenumbers written as negative", "moving_atoms": "C2H6O3Si", "zero_point_energy_less_the_reactants_eV": -0.06, "wavenumbers_per_cm": [3132, 3119, 3106, 3040, 3034, 2536, 1509, 1493, 1482, 1412, 1391, 1310, 1202, 1133, 1087, 1041, 994, 927, 848, 821, 808, 701, 637, 562, 461, 431, 401, 311, 282, 233, 229, 145, 111, 52, 46, -317]}, "positions_Å": {"the saddle": "O68 11.72 6.09 13.28; O70 9.65 7.22 14.77; Si72 8.64 5.91 14.52; Si79 11.09 6.45 14.75; O80 12.13 7.65 15.34; O90 9.83 4.84 14.66; H91 10.85 4.62 15.69; C92 12.90 3.86 17.43; C93 12.94 4.84 16.29; O94 11.57 5.30 16.02; H95 12.49 4.33 18.33; H96 13.91 3.51 17.65; H97 12.28 3.00 17.18; H98 13.50 5.75 16.53; H99 13.33 4.40 15.38", "the surface after the step": "O68 11.63 6.31 13.09; O70 9.56 7.70 14.34; Si72 8.66 6.30 14.57; Si79 10.94 6.81 14.48; O80 12.08 7.64 15.33; O90 10.06 5.51 15.03"}, "notes_on_the_results": {"doubts": ["Another proposed path, which might be lower, came to nothing in DFT. The path has a hump, at which no saddle was found."]}}, {"sort": "loss of an alkene", "equation": "C₂H₅O* → C₂H₄ + OH*", "reacting_bonds": {"where_the_path's_search_began": "with a hydrogen going to an O atom bonded to one C and one Si, for the second molecule that was tried", "bonds_to_form": ["H97–O94"], "bonds_to_break": ["O94–C93", "C92–H97"]}, "outcome": "One saddle was found on the path.", "values": [{"quantity": "energy of the highest saddle, from the surface before it", "eV": {"r²SCAN+rVV10": 2.53, "HSE06-D3(BJ)": 2.68, "optB88-vdW": 2.36, "rev-vdW-DF2": 2.38, "ωB97M-V": 2.68}, "agreement": "The slab's 5 methods with dispersion agree on the sign, and span 0.32 eV, or 13% of r²SCAN+rVV10's value."}, {"quantity": "reaction energy with all the products on the surface, from the surface before it", "eV": {"r²SCAN+rVV10": 0.56, "HSE06-D3(BJ)": 0.58, "optB88-vdW": 0.45, "rev-vdW-DF2": 0.51, "ωB97M-V": 0.5}, "agreement": "The slab's 5 methods with dispersion agree on the sign, and span 0.13 eV, or 23% of r²SCAN+rVV10's value."}, {"quantity": "reaction energy with the by-product in the gas, from the surface before it", "eV": {"r²SCAN+rVV10": 0.98, "HSE06-D3(BJ)": 1.05, "optB88-vdW": 0.98, "rev-vdW-DF2": 0.92, "ωB97M-V": 0.93}, "agreement": "The slab's 5 methods with dispersion agree on the sign, and span 0.13 eV, or 13% of r²SCAN+rVV10's value."}, {"quantity": "desorption energy of the by-product, which includes the surface's relaxation afterwards, with no barrier searched for", "eV": {"r²SCAN+rVV10": 0.42, "HSE06-D3(BJ)": 0.46, "optB88-vdW": 0.53, "rev-vdW-DF2": 0.41, "ωB97M-V": 0.43}, "agreement": "The slab's 5 methods with dispersion agree on the sign, and span 0.12 eV, or 29% of r²SCAN+rVV10's value."}], "states": [{"state": "the saddle", "is": "a saddle", "energy_eV": 2.53, "lengths_Å": {"H97–O94": 1.48, "O94–C93": 2.17, "C92–H97": 1.24}, "angles_deg": {"C93–O94–H97": 50, "C92–H97–O94": 141}, "imaginary_wavenumber_per_cm": 1247, "bonded_neighbours_Å": {"C92": "H95 1.08, H96 1.08, H97 1.24, C93 1.39", "C93": "H98 1.08, H99 1.08, C92 1.39", "O94": "Si79 1.60", "H97": "C92 1.24"}, "bader_charges_e": {"C92": -0.14, "C93": 0.09, "O94": -1.46, "H97": 0.39}, "gap_eV": {"r²SCAN+rVV10": 3.41, "HSE06-D3(BJ)": 4.67}, "dipole_e_Å": 0.22}, {"state": "the path's end", "is": "a minimum", "energy_eV": 0.56, "lengths_Å": {"H97–O94": 0.97, "O94–C93": 3.26, "C92–H97": 2.25}, "bonded_neighbours_Å": {"C92": "H95 1.08, H96 1.09, C93 1.33", "C93": "H98 1.08, H99 1.09, C92 1.33", "O94": "H97 0.97, Si79 1.63", "H97": "O94 0.97"}, "bader_charges_e": {"C92": -0.07, "C93": -0.05, "O94": -1.47, "H97": 0.62}, "gap_eV": {"r²SCAN+rVV10": 5.54, "HSE06-D3(BJ)": 6.72}, "dipole_e_Å": 0.06}, {"state": "the surface after the step", "is": "a minimum", "lengths_Å": {"H97–O94": 0.96}, "bonded_neighbours_Å": {"O94": "H97 0.96, Si79 1.63", "H97": "O94 0.96"}, "bader_charges_e": {"O94": -1.44, "H97": 0.61}, "gap_eV": {"r²SCAN+rVV10": 5.64, "HSE06-D3(BJ)": 6.65}, "band_edges_from_the_vacuum_eV": {"r²SCAN+rVV10": {"highest_filled": -6.85, "lowest_empty": -1.2}, "HSE06-D3(BJ)": {"highest_filled": -7.69, "lowest_empty": -1.04}}, "dipole_e_Å": 0.1}]}], "rates": {"about": "Rates are by transition-state theory, from each named method's energies on r²SCAN+rVV10's structures, with a value for each temperature. The spread is the range of the methods' logarithms. rev-vdW-DF2 and optB88-vdW are close kin, so their agreement shows little. Gases are ideal, with their translation, rigid rotation, symmetry number and spin. Calculated vibrations are r²SCAN+rVV10's harmonic ones, of the whole molecule and of the surface's light atoms that it engages. A small imaginary one counts as real, and any under 50 cm⁻¹ is raised to that. Estimated vibrations come from a rule of ours, which turns a gas's rigid motions into soft vibrations and is fitted to calculated ones, so their prefactors are only typical ones. On 919 calculated states, most of them outside that fit, it misses the free energy's thermal part by 12% on average (about 13-fold in a rate at 280 °C), and by far more with bulky ligands, so it's shifted to match a like calculated state where there is one. Every site is taken to cover 0.2 nm², to match the calculated one, to ignore its neighbours and to trap each molecule that strikes it while it's empty. Desorption follows from that by detailed balance. “At once” marks a constant over kT/h, about 10¹³ s⁻¹, where this theory fails and no spread is given. A reaction's rate is how fast an unreacted site is converted for good, if that were its only reaction. A layer's group that leaves as a molecule counts as lost only once it's in the gas. Tunnelling, other conformers and a weakly bound molecule's free gliding are left out, so the spread isn't the whole error. These are single steps on an ideal face, and not rates of growth.", "celsius": [150, 250, 350, 450], "reactions": [{"equation": "C₂H₅O* + H* → EtOH", "vibrations": "calculated", "over_its_transition_state": {"log10_prefactor_per_second_at_250_C": 12.7, "arrhenius_activation_energy_eV_at_250_C": {"r²SCAN+rVV10": 1.58, "rev-vdW-DF2": 1.45, "optB88-vdW": 1.52, "HSE06-D3(BJ)": 1.56, "ωB97M-V": 1.64}, "log10_rate_constant_per_second": {"r²SCAN+rVV10": [-6.1, -2.5, -0.1, 1.7], "rev-vdW-DF2": [-4.7, -1.3, 0.9, 2.5], "optB88-vdW": [-5.5, -2.0, 0.4, 2.1], "HSE06-D3(BJ)": [-5.9, -2.4, 0.1, 1.8], "ωB97M-V": [-6.8, -3.1, -0.6, 1.2], "spread": [2.1, 1.8, 1.5, 1.3]}}, "log10_rate_per_site_per_second_if_it_were_the_only_reaction": {"r²SCAN+rVV10": [-8.2, -3.4, -0.4, 1.6], "rev-vdW-DF2": [-6.0, -1.8, 0.8, 2.5], "optB88-vdW": [-8.2, -3.4, -0.2, 1.8], "HSE06-D3(BJ)": [-7.1, -2.7, 0.0, 1.8], "ωB97M-V": [-8.3, -3.6, -0.7, 1.2], "spread": [2.3, 1.8, 1.5, 1.3]}}, {"equation": "C₂H₅O* → C₂H₄ + OH*", "vibrations": "estimated", "over_its_transition_state": {"log10_prefactor_per_second_at_250_C": 12.7, "log10_rate_constant_per_second": {"r²SCAN+rVV10": [-16.2, -10.7, -6.9, -4.2], "rev-vdW-DF2": [-14.4, -9.2, -5.7, -3.1], "optB88-vdW": [-14.2, -9.0, -5.6, -3.0], "HSE06-D3(BJ)": [-17.9, -12.1, -8.1, -5.2], "ωB97M-V": [-18.0, -12.1, -8.1, -5.3], "spread": [3.8, 3.1, 2.5, 2.3]}}, "log10_rate_per_site_per_second_if_it_were_the_only_reaction": {"r²SCAN+rVV10": [-16.2, -10.7, -6.9, -4.2], "rev-vdW-DF2": [-14.4, -9.2, -5.7, -3.1], "optB88-vdW": [-14.2, -9.0, -5.6, -3.0], "HSE06-D3(BJ)": [-17.9, -12.1, -8.1, -5.2], "ωB97M-V": [-18.0, -12.1, -8.1, -5.3], "spread": [3.8, 3.1, 2.5, 2.3]}}]}, "notes_on_the_results": {"doubts": ["The step C₂H₅O* + H* → EtOH uses up a cell's 1 remaining acidic H, so by itself it can take at most 1 of its 5 molecules, and only thins the layer."]}, "run_times": ["r²SCAN+rVV10 relaxation, with the learned potential PET-MAD choosing the steps, 3 runs (122 to 131 atoms): 44 to 63 s each on 16 vCPUs (AMD EPYC).", "r²SCAN+rVV10 single point, with a search for lower electronic states, 10 runs (122 to 131 atoms): 57 to 110 s each on 16 vCPUs (AMD EPYC).", "search for the step's paths with the learned potential PET-MAD and D3(BJ), 2 runs (131 atoms): 3,549 to 4,852 s each on 32 vCPUs (AMD EPYC).", "r²SCAN+rVV10 search for saddles and their ends in the DFT code, with the learned potential PET-MAD choosing the steps, 2 runs (131 atoms): 921 to 2,770 s each on 16 vCPUs (AMD EPYC).", "r²SCAN+rVV10 relaxation of a molecule in the DFT code, with the learned potential PET-MAD choosing the steps, 2 runs (6 to 9 atoms): 22 to 34 s each on 8 vCPUs (AMD EPYC).", "r²SCAN+rVV10 single point of a molecule in the DFT code, with a search for lower electronic states, 2 runs (6 to 9 atoms): 36 to 44 s each on 8 vCPUs (AMD EPYC).", "rev-vdW-DF2 single point of a molecule in the DFT code, with a search for lower electronic states, 2 runs (6 to 9 atoms): 23 to 29 s each on 8 vCPUs (AMD EPYC).", "optB88-vdW single point of a molecule in the DFT code, with a search for lower electronic states, 2 runs (6 to 9 atoms): 18 to 26 s each on 8 vCPUs (AMD EPYC).", "HSE06-D3(BJ) single point of a molecule in the DFT code, with a search for lower electronic states, 2 runs (6 to 9 atoms): 18 to 31 s each on 8 vCPUs (AMD EPYC, Intel Xeon).", "ωB97M-V single point of a molecule in the DFT code, with a search for lower electronic states, 2 runs (6 to 9 atoms): 50 to 84 s each on 8 vCPUs (AMD EPYC, Intel Xeon).", "rev-vdW-DF2 single point, with a search for lower electronic states (131 atoms): 54 s on 16 vCPUs (AMD EPYC).", "optB88-vdW single point, with a search for lower electronic states (131 atoms): 48 s on 16 vCPUs (AMD EPYC).", "HSE06-D3(BJ) single point, with a search for lower electronic states (131 atoms): 20 s on one H100.", "ωB97M-V single point, with a search for lower electronic states (131 atoms): 27 s on one H100.", "rev-vdW-DF2 single points on 2 structures in the DFT code, with a search for lower electronic states (131 atoms): 81 s on 16 vCPUs (AMD EPYC).", "optB88-vdW single points on 2 structures in the DFT code, with a search for lower electronic states (131 atoms): 110 s on 16 vCPUs (AMD EPYC).", "HSE06-D3(BJ) single points on 2 structures in the DFT code, with a search for lower electronic states (131 atoms): 26 s on one H200.", "ωB97M-V single points on 2 structures in the DFT code, with a search for lower electronic states (131 atoms): 52 s on one H100.", "rev-vdW-DF2 single points on 3 structures in the DFT code, with a search for lower electronic states (131 atoms): 131 s on 16 vCPUs (AMD EPYC).", "optB88-vdW single points on 3 structures in the DFT code, with a search for lower electronic states (131 atoms): 141 s on 16 vCPUs (AMD EPYC).", "HSE06-D3(BJ) single points on 3 structures in the DFT code, with a search for lower electronic states (131 atoms): 58 s on one H200.", "ωB97M-V single points on 3 structures in the DFT code, with a search for lower electronic states (131 atoms): 87 s on one H200.", "r²SCAN+rVV10 force constants by finite differences in the DFT code, 4 runs (122 to 131 atoms): 161 to 816 s each on 16 vCPUs (AMD EPYC).", "r²SCAN+rVV10 force constants by finite differences in the DFT code (9 atoms): 275 s on 8 vCPUs (AMD EPYC)."]}